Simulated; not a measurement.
{"formula": "AgCuO2", "space_group": "C2/m", "property": "doping limits", "method": {"name": "r²SCAN supercells of the charged native defects, at one k-point, corrected for their size, and set against HSE06's band edges", "program": "VASP 6.6.1, with our DFT code for the band edges and the permittivity, and pydefect 0.10.1 for the correction", "known_error": "Where two crystals' limits differed by 0.75 eV or more, the one with the lower value had reached the higher measured carrier density in 26 of 26 p-type pairs, mostly against three oxides, and 36 of 47 n-type ones, and in wide gaps the limits can be too hopeful by 0.7 eV or more."}, "notes": ["A limit is the Fermi level at which the first of these native defects costs nothing, and says nothing of whether a dopant dissolves or is shallow.", "The remaining notes are on the crystal's structure and ground state.", "A real form can lie above another if it is made at high pressure or temperature. DFT can also misrank two forms, as r²SCAN puts rutile above anatase, and hcp Co above bcc.", "r²SCAN binds monovalent Cu in oxides too weakly against divalent Cu and the metal, by about 0.1 eV for each Cu atom in our test against measurement. So it makes Cu₂O unstable against CuO and Cu, though the real one is stable."], "caution": "The crystal's structure or ground state is in some doubt; see the notes after the results.", "structure": {"cell": {"a": 6.18, "b": 2.781, "c": 5.909, "beta": 108.84}, "sites": [["Ag", "2a", 0, 0, 0], ["Cu", "2d", 0, 0.5, 0.5], ["O", "4i", 0.1324, 0, 0.7047]], "relaxed_in": "r²SCAN", "starting_structure": "a measured one from the Crystallography Open Database"}, "values": {"host_band_gap_eV": 0.89, "p_type_limit_above_valence_band_eV": -1.05, "n_type_limit_below_conduction_band_eV": -0.69, "growth_for_these_limits": "the one that needs the least gas"}, "ground_state": {"method": "r²SCAN", "program": "our DFT code", "energy_above_hull_meV_per_atom": 28, "magnetic_order": "none"}, "notes_on_the_results": {"notes": ["The limits are from vacancies of Ag, Cu and O; interstitial Ag, Cu and O; the antisites Ag on Cu, Ag on O, Cu on Ag, Cu on O, O on Ag and O on Cu. Net charges are in brackets, with any spin. The elements' usual charges are no guide here, so each is taken with its electrons paired at growing charges of both signs, up to one that is too great for it, and beyond 4 only as far as its ions' full charges lead. Unpaired electrons are tried where one of those states has a level for them. A listed state needn't be the defect's stable one anywhere in the gap, and at a high charge may include carriers that the host traps beside it. A defect that rebuilds its bonds in a way that wasn't calculated may cost less, which would make a limit too hopeful. The supercell has 80 atoms, and its images lie 10.2 Å apart. There, at one mean-value k-point, away from Γ, VASP relaxed 99 defect structures with PBEsol, and then, with r²SCAN, each defect's best at each charge that it held. A relaxation stops, often at its first step in the second functional, once it is predicted to gain under 4 meV more in the first or 8 meV in the second, and that gain is counted. One that runs out of steps may have up to 50 meV left. The size correction (after Kumagai and Oba) uses a static permittivity of 6 to 22 by axis, from our DFT code's perturbation theory with r²SCAN. That functional gives this crystal next to no gap, so the permittivity is a rough one, from a coarse k-mesh that avoids the points of high symmetry, and with the response to a field in HSE06.", "Aligned by the mean electrostatic potential, HSE06's valence-band top lies 0.77 eV below r²SCAN's, and its conduction-band bottom 0.18 eV above r²SCAN's, whose bands overlap by 0.06 eV with the supercell's settings. Since its bands meet or nearly do, r²SCAN's edges needn't be the same states as HSE06's, so whatever rests on them is rough. The chemical potentials are bounded by the crystal's competing phases, calculated in our DFT code with r²SCAN at 0 K, and by O₂ at 1000 K and 1 bar, with free energies from CODATA and the NIST-JANAF tables. Any lower form of its own formula is ignored.", "p-type limit: −1.05 eV, counted from the valence-band top into the gap, and so inside the band. Only with the Fermi level there would interstitial Ag (+) cost nothing. This is with chemical potentials, counted from the elements at 0 K, of −0.06 eV for Ag, −1.21 eV for Cu and −0.33 eV for O, in equilibrium with solid CuO from the Materials Project and solid Ag₂Cu₂O₃ from the Materials Project. By these energies the crystal can't form from O₂ at 1000 K and 1 bar (−1.10 eV for O), so the growth that needs the least of that gas is taken, whether or not it is the best. For p-type doping it is usually the worst.", "In that growth, with the Fermi level at the valence-band top, the formation energies, in the order in which the donors would pin it, are 1.05 eV for interstitial Ag (+), 1.07 eV for interstitial Cu (+), 1.61 eV for Ag on O (+) and 2.73 eV for Cu on O (+). Interstitial Ag (+) has 3 O at 2.02 to 2.24 Å, and one Ag atom has moved 1.3 Å away from it.", "n-type limit: −0.69 eV, counted from the conduction-band bottom into the gap, and so inside the band. Only with the Fermi level there would the Ag vacancy (−) cost nothing. This is with chemical potentials, counted from the elements at 0 K, of −0.06 eV for Ag, −1.22 eV for Cu and −0.33 eV for O, in equilibrium with solid Ag₂Cu₂O₃ from the Materials Project and solid Ag₃O from the Materials Project. By these energies the crystal can't form from O₂ at 1000 K and 1 bar (−1.10 eV for O), so the growth that needs the least of that gas is taken, whether or not it is the best. For p-type doping it is usually the worst.", "In that growth, with the Fermi level at the conduction-band bottom, the formation energies, in the order in which the acceptors would pin it, are 0.69 eV for the Ag vacancy (−), 2.79 eV for the Cu vacancy (3−), 1.32 eV for the O vacancy (−, spin 1/2), 3.61 eV for O on Cu (2−, spin 1/2), 1.82 eV for O on Ag (−) and 3.59 eV for O on Cu (−). Where a defect costs more at a greater charge, by these energies it never takes that charge with the Fermi level in the gap. Around the Ag vacancy (−), its 2 nearest O (at first 2.15 Å away) move about 0.25 Å outwards.", "The Ag vacancy (+), the Cu vacancy (+), the O vacancy (2+), the O vacancy (+), interstitial Ag (3+), interstitial Ag (2+), interstitial Cu (3+), interstitial Cu (2+), interstitial O (2+), interstitial O (4+), Ag on Cu (2+), Ag on Cu (+), Ag on O (3+), Ag on O (2+), Cu on Ag (2+), Cu on Ag (+), Cu on O (3+), Cu on O (2+), O on Ag (+), O on Cu (+), O on Cu (3+), O on Cu (2+) and the Cu vacancy (−) are left out, since each doesn't hold that charge here, and takes electrons from the valence band or from distant atoms. The Ag vacancy (3−), the Ag vacancy (2−), the O vacancy (2−), the O vacancy (4−), the O vacancy (3−), interstitial Ag (−), interstitial Cu (−), interstitial O (2−), interstitial O (−), Ag on Cu (2−), Ag on Cu (−), Ag on O (−), Cu on Ag (2−), Cu on Ag (−), Cu on O (−), Cu on O (3−), Cu on O (2−), O on Ag (3−), O on Ag (2−) and O on Cu (3−) are left out, since each doesn't hold that charge here, and gives electrons to the conduction band or to distant atoms. Whether a defect holds a charge was tested only in PBEsol or r²SCAN, so a state that is left out might be held with the Fermi level between r²SCAN's band edge and HSE06's. Both limits lie beyond r²SCAN's own band edges, so such a state could pin the Fermi level sooner. Far inside a band, a charge state that wasn't calculated can form first. So may one that the defect doesn't hold at the band's edge. Such a limit can therefore be too hopeful, by up to about 1 eV.", "The remaining notes are on the crystal's structure and ground state.", "The crystal lies 28 meV per atom above another structure of this formula, in space group P6_3/mmc.", "The ground state's bands, in r²SCAN, touch or overlap only slightly, and that functional can close a real gap."]}, "run_times": {"this_property": ["Our DFT code, r²SCAN single point (4 atoms, 192 k-points): 5 s on 4 vCPUs (AMD EPYC).", "Our DFT code, r²SCAN single point (4 atoms, 4,608 k-points): 12 s on 16 vCPUs (AMD EPYC).", "Our DFT code, HSE06 single point with band energies (4 atoms, 300 k-points, bands at 6 k-points): 68 s on 16 vCPUs (AMD EPYC).", "Our DFT code, HSE06 single point (4 atoms, 300 k-points): 33 s on 16 vCPUs (AMD EPYC).", "Our DFT code, r²SCAN single point with band energies (4 atoms, 432 k-points, bands at 4 k-points): 7 s on 4 vCPUs (AMD EPYC).", "Our DFT code, r²SCAN DFPT permittivity and Born charges with their ground state, stopped by an error (4 atoms, 192 k-points): 45 s on 16 vCPUs (AMD EPYC).", "Our DFT code, HSE06 DFPT permittivity and Born charges with their ground state (4 atoms, 192 k-points): 8.1 min on 16 vCPUs (AMD EPYC).", "Our DFT code, r²SCAN DFPT Γ-point phonons with their ground state (4 atoms, 192 k-points): 5.2 min on 4 vCPUs (AMD EPYC).", "pydefect, finite-size charge corrections, 114 runs: 2 to 5 s each on 4 vCPUs, summing to 4.9 min.", "Its runs, timed or not, include those on the perfect crystal, and any on an element, but not those behind its hull of competing phases."]}}